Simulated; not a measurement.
{"formula": "Sr2MgTeO6", "space_group": "C2/m", "property": "point defect", "of": {"defect": "Li on Mg's site"}, "method": {"name": "r²SCAN supercell at one k-point, searched from several starting structures in PBEsol, corrected for its size, and set against HSE06's band edges", "program": "VASP 6.6.1, with our DFT code for the band edges and the permittivity, and pydefect 0.10.1 for the correction", "known_error": "Twenty-four acceptors' levels were 0.26 eV from measured ones on average, and mostly too deep, and localised holes were up to 0.8 eV too deep; formation energies were 0.5 eV off for Schottky and Frenkel pairs, nearly all in halides, and a like calculation of neutral oxygen vacancies was 0.8 eV off."}, "notes": ["Charges from +3 to −1 were calculated, in a supercell of 60 atoms whose images lie 9.7 Å apart. There, at one mean-value k-point, away from Γ, VASP relaxed 15 defect structures with PBEsol, and then, with r²SCAN, the best at each charge that the defect held. A relaxation stops, often at its first step in the second functional, once it is predicted to gain under 4 meV more in the first or 8 meV in the second, and that gain is counted. One that runs out of steps may have up to 50 meV left. The size correction (after Kumagai and Oba) uses a static permittivity of 12.9 to 15.8 by axis.", "The remaining notes are on the crystal's structure and ground state.", "The gap in r²SCAN is typically 20 to 30% too narrow, by our tests."], "caution": "Some of these results are doubtful; see the notes after them.", "values": {"host_band_gap_eV": 4.58, "stable_charges": null, "transition_levels": [{"charges": "+2/+1", "above_valence_band_eV": null, "below_conduction_band_eV": null}, {"charges": "+1/0", "above_valence_band_eV": null, "below_conduction_band_eV": null}, {"charges": "0/-1", "above_valence_band_eV": 0.91, "below_conduction_band_eV": 3.68, "kind": "hole localised at the defect"}], "formation_energy_with_fermi_level_at_valence_band_top_eV": {"+2": 0.44, "+1": null, "0": 1.15, "-1": 2.06}, "formation_energy_with_fermi_level_in_mid_gap_eV": -0.23, "growth_for_these_energies": {"favours_the_defect": "most", "chemical_potentials_from_elements_at_0_K_eV": {"Li": -2.96, "Mg": -5.64}, "in_equilibrium_with": ["O₂ gas at 1000 K and 1 bar", "solid Sr₃TeO₆ from the Materials Project", "solid Li₄TeO₅ from the Materials Project", "solid Li₂Sr₅Te₃O₁₅ (structure by analogy)"]}, "unpaired_electrons": {"+2": 1, "+1": 0, "0": 1, "-1": 0}, "capture_of_a_carrier": {"charge_before": 0, "captures": "electron", "zero_phonon_line_eV": 3.67, "relaxation_energy_eV": 1.4, "mean_phonon_energy_meV": 54, "huang_rhys_factor": 25.8, "classical_barrier_to_nonradiative_capture_eV": 0.93, "emission_peak_if_radiative_eV": 2.28, "emission_width_at_300_K_eV": 0.73}}, "structure": {"cell": {"a": 9.694, "b": 5.596, "c": 5.63, "beta": 125.43}, "sites": [["Sr", "4i", 0.2499, 0, 0.7481], ["Mg", "2a", 0, 0, 0], ["Te", "2d", 0, 0.5, 0.5], ["O", "4i", 0.2594, 0, 0.2133], ["O", "8j", 0.024, 0.2584, 0.2842]], "relaxed_in": "r²SCAN", "starting_structure": "a calculated one from the Materials Project"}, "ground_state": {"method": "r²SCAN", "program": "our DFT code", "energy_above_hull_meV_per_atom": 0, "magnetic_order": "none"}, "notes_on_the_results": {"notes": ["Aligned by the mean electrostatic potential, HSE06's valence-band top lies 0.84 eV below r²SCAN's, and its conduction-band bottom 0.27 eV above r²SCAN's, whose gap is 3.47 eV with the supercell's settings. These values leave out spin–orbit coupling, which hardly changes the ground state's gap. Unless it is said below, a deep level stays put while those edges move, so its depth changes by that edge's shift.", "The charges' crossing (+2/−1) lies 0.54 eV above the valence-band top. At the level (0/−1) the hole is localised on a pair of O that were 2.70 Å apart. Its energy is taken from the orbital that it empties, in the distorted cell with that orbital filled, since r²SCAN would spread it out, and moves with the valence-band top from r²SCAN to HSE06.", "At a charge of −1, it has 6 O at 2.08 to 2.11 Å, where Mg had 6 O at 2.07 Å. At a charge of +2, with one unpaired electron and 74% of the atoms' spin on two O, it has 6 O at 1.87 to 2.19 Å, where Mg had 6 O at 2.07 Å, and lies 0.3 Å off the site, and one O atom has moved 1.3 Å off its site, and two O have formed a bond of 1.36 Å. At a charge of 0 the defect has the localised hole. It is shared by two O, which close from 2.70 to 2.38 Å and hold 52% and 34% of its orbital.", "At a charge of 0 the defect can capture an electron from the conduction-band bottom, which frees 3.67 eV. The atoms then move, by 3.1 amu^½ Å in mass-weighted distance, and give 1.40 eV to phonons, so the emission peaks at 2.28 eV. Of that relaxation, 0.43 eV is the correction for the cell's size, mostly for the ions' polarisation beyond it. The motion and its forces are only those within the cell. By the forces that set off that motion, the phonons' mean energy is 54 meV, and so the Huang–Rhys factor is 26. That makes the band 0.65 eV wide at half its height in the cold, and 0.73 eV at 300 K. The two states' parabolas cross 0.93 eV up, which is the classical barrier to capture without light. Any error in HSE06's gap passes into these energies. Stiff modes rule the phonons' mean energy, so the Huang–Rhys factor is a lower bound. The electron is taken from its band's edge, though by this method it first traps itself in this crystal, by 0.31 eV, which would lower the zero-phonon line by as much. In our tests in GaN, this method's emission peaks were 0.15 to 0.9 eV too low.", "The closed shell at a charge of +1 came out unstable beside a stable open one, from whose structure it wasn't started. So a lower form or spin of it may have been missed, and its energy and levels aren't settled. By this method a hole also traps itself in the perfect crystal, by 0.46 eV, so no more than the rest of its depth binds it to the defect.", "These numbers aren't settled, and are only for information. The charges that came out stable are +2, 0 and −1. With the Fermi level at the valence-band top, the formation energy came out at 1.26 eV at a charge of +1. Counted from the valence-band top, the runs put the level (+2/0) at 0.36 eV.", "O₂ is taken as no richer than at 1000 K and 1 bar, and all else is at 0 K. With the Fermi level less than 2.52 eV below the conduction-band bottom its energy is below zero, so it would form until it had pushed the Fermi level back.", "Its structure at a charge of +1 isn't described here, and may differ by bonds that are broken or made. Only the nearest neighbours are listed, so longer bonds may be left out. HSE06 often makes so wide a gap too narrow, by a few tenths of an eV or, in the widest, by over 2 eV, so levels may lie further from one edge or both than is given, and one just inside the true gap may be missed. The edges' error also passes into the formation energies of charged states, and of those with a shallow or localised carrier."]}, "run_times": {"this_property": ["Our DFT code, r²SCAN single point (10 atoms, 4×4×4 k-mesh): 4 s on 4 vCPUs (Intel Xeon 6975P-C).", "Our DFT code, HSE06 single point with band energies (10 atoms, 48 k-points, bands at 2 k-points): 35 s on 16 vCPUs (AMD EPYC).", "Our DFT code, r²SCAN single point with band energies (10 atoms, 162 k-points, bands at 4 k-points): 7 s on 4 vCPUs (AMD EPYC).", "Our DFT code, r²SCAN DFPT Γ-point phonons, permittivity and Born charges with their ground state (10 atoms, 4×4×4 k-mesh, further k-points of its own for the field's response): 88 s on 4 vCPUs (Intel Xeon Platinum 8488C).", "pydefect, finite-size charge corrections, 22 runs: 2 to 3 s each on 4 vCPUs, summing to 56 s.", "Its runs, timed or not, include those on the perfect crystal, and any on an element, but not those behind its hull of competing phases."]}}